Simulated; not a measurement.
{"formula": "Hf4GaBi", "space_group": "I422", "property": "orbital make-up of the electronic states", "method": {"name": "r²SCAN, with Löwdin's projections of the states", "program": "our DFT code", "known_error": "In our tests on 61 crystals, our DFT code and VASP agreed within 0.05 eV on a centre and 1 point on a share nine times in ten, but another choice of orbitals often changes a share by 10 to 60% of itself, and typically moves a centre by 0.1 eV, or by 0.3 for an early metal's d and 0.7 for a metal's p."}, "notes": ["Our DFT code projects the states on free atoms' orbitals, made orthogonal by Löwdin's method, and our own script averages over energy, so counts and shares are approximate.", "A shell's centre is the mean energy of the middle 80% of its filled states, over all its element's atoms, and its marks are the means around their 10% and 90% points. Its count includes its share of the bonds, so a formally empty shell has one too.", "Energies are from the Fermi level, and states are counted down to −17 eV. A shell may have gaps between its marks, so its centre is a mean and needn't be a level. Weight in a distant band can pull a mark far out, and the centre too.", "Densities of states are of both spins, and are converged to about 5%, except beside narrow peaks and in dips. Those at the Fermi level are averaged over about 0.1 eV, so beside a steep edge they take in its tail.", "The rest of the states lies in shells that aren't named, such as most elements' outer s, or in no orbital, as between the atoms. Most metals' empty p shells aren't projected on, so their neighbours' counts and shares take in part of that weight.", "These states are calculated without spin–orbit coupling, which would split Bi 6p and Hf 5d."], "structure": {"cell": {"a": 6.83, "c": 5.484}, "sites": [["Hf", "8j", 0.3499, 0.8499, 0.25], ["Ga", "2a", 0, 0, 0], ["Bi", "2b", 0, 0, 0.5]], "relaxed_in": "r²SCAN", "starting_structure": "a calculated one from the Open Quantum Materials Database"}, "values": {"filled_shells": {"Hf 5d": {"electrons_per_atom": 3.1, "centre_eV": -1.61, "lower_mark_eV": -4.9, "upper_mark_eV": -0.5}, "Ga 4s": {"electrons_per_atom": 1.1, "centre_eV": -6.6, "lower_mark_eV": -9.6, "upper_mark_eV": -2.5}, "Ga 4p": {"electrons_per_atom": 2.6, "centre_eV": -2.79, "lower_mark_eV": -7.9, "upper_mark_eV": -0.9}, "Bi 6s": {"electrons_per_atom": 1.4, "centre_eV": -12.45, "lower_mark_eV": -13.1, "upper_mark_eV": -7.5}, "Bi 6p": {"electrons_per_atom": 3.4, "centre_eV": -4.25, "lower_mark_eV": -7.1, "upper_mark_eV": -1.7}}, "states_at_the_fermi_level_per_eV_per_atom": 0.33, "mean_states_per_eV_per_atom_in_ranges_from_the_fermi_level": {"−1.5 to 0 eV": 1.0, "−0.3 to 0 eV": 0.38, "0 to 0.3 eV": 0.29, "0 to 1.5 eV": 0.5}, "shares_at_the_fermi_level_percent": {"Hf 5d": 84, "Ga 4p": 6, "Bi 6p": 3, "Ga 4s": 1, "the rest": 6}, "states_at_the_fermi_level_per_eV_per_atom_of_its_element": {"Hf 5d": 0.41, "Ga 4s": 0.013, "Ga 4p": 0.12, "Bi 6s": 0.006, "Bi 6p": 0.05}}, "ground_state": {"method": "r²SCAN", "program": "our DFT code", "energy_above_hull_meV_per_atom": 68, "magnetic_order": "none"}, "notes_on_the_results": {"notes": ["Within 1.5 eV of the Fermi level the density of states, per eV and atom and averaged over about 0.1 eV, is highest (1.73) at −1.10 eV. It stays above half of that from −1.53 to −0.63 eV, which reaches beyond those 1.5 eV. Within 1.5 eV of the Fermi level it is lowest (0.27) at +0.15 eV."]}, "run_times": {"this_property": ["Our DFT code, r²SCAN single point with density of states (6 atoms, 8×8×8 k-mesh, 15×15×15 k-mesh for the density of states): 28 s on 16 vCPUs (AMD EPYC)."]}}